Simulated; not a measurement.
{"fragment": "SiCl2OC(CH3)(CHC(CH3)(O))", "formula": "SiC5H7O2Cl2", "face": "CoSi₂(111)", "about": "Part of a network of reactions for the thermal atomic layer deposition of CoSi2 on itself. The slab was cut from the crystal at rev-vdW-DF2's lattice (a = 5.349 Å), and is 10.7 Å thick, with its lowest 50% of atoms held and Si outermost. In rev-vdW-DF2 it had the lowest surface energy of 18 endings of 9 low-index faces that aren't polar, each in its smallest cell, at chemical potentials midway between those of the film's equilibria with its two neighbouring solids. In rev-vdW-DF2's tests of this slab with Cl, CO and an adatom, a finer k-mesh than the energies' moved an energy of adsorption by up to 0.02 eV (1.6%), a wider cell (where the site was the same) by 0.01 eV (1.2%), and more held layers by 0.09 eV (7.5%), where the percentages are of those energies' mean size.", "method": "Plane-wave PAW DFT. rev-vdW-DF2 made the structures and vibrations, from starts that learned potentials proposed, and r²SCAN+rVV10, optB88-vdW and RPBE are single points on those structures. optB88-vdW is close kin to rev-vdW-DF2, so their agreement shows little, and RPBE has no dispersion, so it binds large fragments too weakly. A star marks what is adsorbed. Each fragment is alone in its cell on a clean face, where a film that grows is crowded and rough. Energies are electronic, with no zero-point energy unless they say so. The slab is Co48Si96, with its lowest 72 atoms held, in a cell of 1.49 nm² by 27.5 Å, with a dipole correction. Its k-mesh is 2×2 shifted for structures and 3×3 shifted for energies, which are extrapolated from a Gaussian smearing of 0.2 eV. Each energy had a search for lower electronic states. rev-vdW-DF2's also tested for a magnet, and the other methods have spin only where it found one. Free molecules and solids were relaxed in rev-vdW-DF2 too, in cells and meshes of their own, and each method has one cutoff for them and the slab. Atoms count as bonded within 1.22 times the sum of their covalent radii plus 0.1 Å, and hollows of different stacking aren't told apart. Wavenumbers are with the slab held still, so by the reduced mass the stretch of a bond to one of its atoms is too low, by up to about half where that atom is much the lighter.", "search": "The learned potential PET-MAD relaxed 112 starts, which were made by docking it at random sites. It then tried 96 changes to the lowest. Another learned potential relaxed 144 more starts. DFT relaxed 4 of the proposed structures.", "known_errors": ["Against 9 binding energies of H, O and small molecules on Ru, Rh and Ir, derived from measurements, the mean absolute error was 0.33 eV (29% of the mean size) in rev-vdW-DF2, 0.49 (43%) in r²SCAN+rVV10, 0.33 (29%) in optB88-vdW and 0.29 (25%) in RPBE. In rev-vdW-DF2, all of them were too strong. RPBE's error is mostly that of NH₃ and two alkanes, which it binds too weakly or not at all. In rev-vdW-DF2, 7 differences between them of over 0.2 eV (0.61 on average) were 25% off, and 100% had the right sign. So rev-vdW-DF2 missed our pass mark (0.2 eV and 25%, with differences under 50% off and 85% right in sign). Trends between faces are barely tested. No measured case had a halogen, a precursor or a large ligand, or was on Mo or a compound.", "A random 75 early fragments were searched again, about three times as hard and from another seed. In rev-vdW-DF2 that found a state over 0.1 eV lower (3% of a mean formation energy) in 6 of them, by at most 0.8 eV. The larger ones among them had had about 50 to 65 starts on PET-MAD, where later ones have 112."], "first_starts_that_became_something_else_on_PET-MAD": {"SiClOC(CH3)(CHC(CH3)(O))* + Cl*": 11, "cyclo[C(CH3)CHC(CH3)OSiClO]* + Cl*": 5, "CH3CCHC(CH3)O* + SiCl2O*": 3, "acac* + SiCl* + Cl*": 2, "others": 2}, "formation_energy_eV": {"reaction": "5 CH4(g) + 2 H2O(g) + SiH4(g) + 2 HCl(g) → SiCl2OC(CH3)(CHC(CH3)(O))* + 11.5 H2(g)", "rev-vdW-DF2": 1.35, "r²SCAN+rVV10": 1.53, "optB88-vdW": 1.26, "RPBE": 4.62, "range": "3.36 eV, 153% of their mean size (0.27 eV without RPBE)", "signs": "agree"}, "in_rev-vdW-DF2": {"bonded": "O to 1 Si; C to 1 Co; C to 1 Si; Si to 1 Co and 2 Si; Cl to 1 Si", "bonds_to_the_slab_Å": {"O6–Si(s)": [1.73], "C7–Co(s)": [2.28], "C9–Si(s)": [1.94], "Si15–Co(s)": [2.23], "Si15–Si(s)": [2.83, 2.89], "Cl17–Si(s)": [2.54]}, "own_bonds_Å": {"C1–C5": 1.49, "C5–O6": 1.37, "C5–C7": 1.4, "C7–C9": 1.52, "C9–C10": 1.51, "C9–O14": 1.44, "O14–Si15": 1.66, "Si15–Cl16": 2.1, "Si15–Cl17": 2.22}, "bader_charge_e": -1.48, "bader_charges_e": {"C1": 0.02, "C5": 0.5, "O6": -1.31, "C7": -0.13, "C9": -0.08, "C10": 0.04, "O14": -1.31, "Si15": 2.02, "Cl16": -0.72, "Cl17": -0.69}, "work_function_eV": {"clean": 5.15, "with_it": 4.9}, "d_band_centre_of_the_bonded_atoms_when_clean_eV": -1.25, "largest_move_of_a_slab_atom_Å": 0.28, "poses_and_their_eV_above_it_on_the_structures_mesh": [["O to 1 Si; C to 1 Co; C to 1 Si; Si to 1 Co and 2 Si; Cl to 1 Si", 0.0], ["O to 1 Si; C to 1 Si; Si to 1 Co and 2 Si; Cl to 1 Si", 0.05]], "structure_Å": "C1 0.00 0.00 2.59; H2 -0.24 -0.94 2.06; H3 0.36 -0.29 3.60; H4 -0.91 0.61 2.70; C5 1.12 0.73 1.94; O6 2.25 -0.04 1.77; C7 1.11 2.12 1.80; H8 0.15 2.57 2.09; C9 2.24 3.13 1.91; C10 3.48 2.63 2.63; H11 4.25 3.42 2.64; H12 3.90 1.73 2.15; H13 3.22 2.37 3.67; O14 1.76 4.28 2.64; Si15 1.03 5.51 1.79; Cl16 1.56 7.18 2.94; Cl17 -1.06 5.31 2.52; Si(s) 2.31 -0.33 0.07; Co(s) 1.02 1.61 -0.42; Si(s) 2.33 3.55 0.02; Co(s) 1.11 5.44 -0.44; Si(s) 2.25 7.39 -0.04; Si(s) -1.15 5.43 -0.01"}, "run_times": ["a search for a fragment's poses with the learned potential PET-MAD (161 atoms): 1,946 s on 16 vCPUs (AMD EPYC).", "relaxations with a learned potential, and not DFT (161 atoms): 32 s on one shared H100.", "rev-vdW-DF2 relaxation of a slab, 5 runs (144 to 161 atoms): 66 to 786 s each on 16 vCPUs (AMD EPYC).", "rev-vdW-DF2 single point on a slab, with a search for lower electronic states, 4 runs (144 to 161 atoms): 46 to 1,080 s each on 16 vCPUs (AMD EPYC).", "r²SCAN+rVV10 single point on a slab, with a search for lower electronic states, 2 runs (144 to 161 atoms): 345 to 489 s each on 16 vCPUs (AMD EPYC).", "optB88-vdW single point on a slab, with a search for lower electronic states, 2 runs (144 to 161 atoms): 118 s each on 16 vCPUs (AMD EPYC).", "RPBE single point on a slab, with a search for lower electronic states, 2 runs (144 to 161 atoms): 107 to 118 s each on 16 vCPUs (AMD EPYC).", "rev-vdW-DF2 force constants of an adsorbate by finite differences in the DFT code, 3 runs (161 atoms): 1,117 to 1,629 s each on 16 vCPUs (AMD EPYC)."]}